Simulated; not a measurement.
{"formula": "La4InSnN", "space_group": "Cmcm", "property": "optical response and colour of a metal", "method": {"name": "r²SCAN", "program": "dft", "known_error": "In our tests on 21 metals, its reflectance near 633 nm missed the measured one by 4 percentage points in the median, but by 19 to 28 in copper, TiN and AuAl₂, and in an earlier test by 38 in VN."}, "notes": ["The spectrum is that of independent particles, without local fields or spin–orbit coupling. The free electrons' damping isn't calculated, but taken as 0.1 eV. The transitions between bands are smeared by 0.1 eV, and their lifetimes, which would smooth peaks and dips, are left out.", "A reflectance is a flat surface's at normal incidence, and the colour is that of its mirror reflection in daylight. They and ε are means over polarisations. The film is free-standing and has that mean ε, and the sunlight is AM1.5G. The sphere is far smaller than the wavelength, and a value for a range is a mean over photon energy.", "r²SCAN misplaces the f levels of La, so the transitions from or to them are unreliable.", "The lowest plasmon is taken as the first energy at which ε₁ rises through zero with an ε₂ under 2, or under 5 if that zero is sharp. The strongest peak of energy loss can lie far higher. Over 8 eV ε₁ often grazes zero, so the plasmon can be many eV wide, and another zero could have counted. Its energy hasn't been tested against measurement."], "values": {"unscreened_plasma_energy_of_free_electrons_eV": 1.46, "least_unscreened_plasma_energy_over_polarisations_eV": 1.37, "polarisation_of_plasmon_and_onset": "none, as they are those of the mean ε", "lowest_plasmon_eV": 11.26, "interband_onset_eV": null, "reflectance_percent": {"450 nm": 40, "550 nm": 42, "633 nm": 44, "650 nm": 44}, "permittivity_at_633_nm": {"ε1": 2.1, "ε2": 13}, "interband_ε2": {"0.5 eV": 28, "0.75 eV": 31, "1 eV": 29, "1.25 eV": 21, "1.5 eV": 17, "2 eV": 13, "3 eV": 9.4, "5 eV": 7.0}, "colour_CIELAB": {"L*": 71, "a*": 1, "b*": 3, "C*": 3}, "sunlight_absorbed_by_an_opaque_piece_percent": 53, "daylight_through_a_10_nm_film_percent": 37, "width_of_hyperbolic_range_eV": 0.0, "absorption_of_a_small_sphere_in_water_um2_per_um3": {"400 to 700 nm": 19, "700 to 1350 nm": 7.0}, "mean_interband_ε2_from_800_to_2500_nm": 26}, "structure": {"cell": {"a": 7.047, "b": 17.24, "c": 7.057}, "sites": [["La", "4c", 0, 0.0771, 0.25], ["La", "4c", 0, 0.4141, 0.25], ["La", "8d", 0.25, 0.25, 0], ["In", "4c", 0, 0.6119, 0.25], ["Sn", "4c", 0, 0.8891, 0.25], ["N", "4c", 0, 0.2672, 0.25]], "relaxed_in": "r²SCAN", "starting_structure": "a calculated one from the Alexandria database"}, "ground_state": {"method": "r²SCAN", "program": "dft", "energy_above_hull_meV_per_atom": 65, "magnetic_order": "none"}, "notes_on_the_results": {"notes": ["The free electrons' plasma energy is 1.46 eV (1.5 along a, 1.5 along b and 1.4 along c). The mean ε₁ first rises through zero at 0.27 eV, but with an ε₂ of 53 that is too damped to count as a plasmon. The lowest zero that is sharp, or has little loss, is the plasmon at 11.26 eV.", "The mean ε₂ of the transitions between bands is already over 1 at 0.3 eV, the lowest energy that is looked at, so no onset is given. A clear window, in which it stays under 1 just above the plasmon, is looked for only where the plasmon lies under 5 eV.", "At 633 nm, depending on the polarisation, it reflects 42% along a, 47% along b and 43% along c, a contrast of 5 points.", "The absorption of a small sphere of it in water has no strong, clear peak between 0.5 and 5 eV, but rises to 57 μm² per μm³ by 5 eV. The sphere's plasmon needs ε₁ near −3.5 and a small ε₂.", "From 4.47 eV to 5.75 eV, ε₁ is negative for one polarisation and positive for another, and that is the widest of several such stretches. But to count as hyperbolic it has to be larger in size than ε₂ in both, and no such range is 0.05 eV wide. Within that stretch it comes nearest at 5.48 eV, where ε is −2.3 + 6.8i along a, 2.5 + 8.0i along b and −1.9 + 6.5i along c."]}, "run_times": {"this_property": ["r²SCAN single point with independent-particle optics (14 atoms, 144 k-points, 36-point k-mesh for the optics, 288 bands, k·p interpolation between the k-points): 5.8 min on 4 vCPUs (Intel Xeon)."]}}